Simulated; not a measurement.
{"formula": "Fe2NiIr", "space_group": "Pmmm", "property": "magnetic ground state among collinear orders", "method": {"name": "r²SCAN", "program": "dft", "known_error": "On metals of V to Ni other than oxides and halides in our tests, it told rightly whether a magnet has a net moment or is an antiferromagnet in 82 of 96, made strong magnets' net moments 14% too large on average, and gave moments to 13 of 22 that have no magnetic order. Its competing phases and elements may have used any of our builds. Put on one zero, their energies agreed within 0.13 meV per atom in nine of ten, but about one magnetic run in fifty ended in another state."}, "notes": ["The moments are spins alone, and a site's is that within a sphere whose radius is about 0.4 of its atom's shortest bond.", "The values with spin–orbit coupling rest on a further run, with no atom moved and the spins started along c. All the others leave it out.", "r²SCAN puts the magnetic metals Cr, Fe and Co too low in energy beside many of their compounds, so one that has been made can seem unstable, most of all where that element is among its competing phases.", "Plain r²SCAN's moments in the antiferromagnetic metals that we tested were about right where the measured ones are large, but 1 to 2 μB too high where those are about 2 μB or less. Plain r²SCAN also gives moments, small or large, to many metals that have no magnetic order."], "caution": "Some of these results are doubtful; see the notes after them.", "values": {"magnetic_order": "antiferromagnetic", "kind_of_order_is_decided_in_this_method": true, "net_moment_μB_per_formula_unit": 0.0, "site_moments_μB": {"Fe": [3.21, -3.21], "Ni": [0.87, -0.87]}, "with_spin_orbit": {"sizes_of_spin_moments_μB": {"Fe": 3.19, "Ni": 0.86}}, "without_it_on_the_same_k_points": {"sizes_of_spin_moments_μB": {"Fe": 3.2, "Ni": 0.86}}, "list_of_orders": [{"order": "the ground state's order (spins opposed in none of the Fe–Fe pairs at 2.63 Å, all at 2.73 Å, none at 2.77 Å and none at 3.39 Å)", "energy_meV_per_magnetic_atom": -36}, {"order": "spins opposed in all of the Fe–Fe pairs at 2.63 Å, all at 2.73 Å, none at 2.77 Å and none at 3.39 Å", "energy_meV_per_magnetic_atom": -1.8}, {"order": "parallel spins", "energy_meV_per_magnetic_atom": 0}, {"order": "spins opposed in all of the Fe–Fe pairs at 2.63 Å, none at 2.73 Å, none at 2.77 Å and all at 3.39 Å", "energy_meV_per_magnetic_atom": 75}]}, "structure": {"cell": {"a": 2.767, "b": 3.39, "c": 5.351}, "sites": [["Fe", "2q", 0, 0, 0.2453], ["Ni", "1f", 0.5, 0.5, 0], ["Ir", "1h", 0.5, 0.5, 0.5]], "relaxed_in": "r²SCAN", "starting_structure": "a calculated one from the Alexandria database"}, "ground_state": {"method": "r²SCAN", "program": "dft", "energy_above_hull_meV_per_atom": 73}, "notes_on_the_results": {"notes": ["By their coarse meshes of k-points, the list's energies can be several meV off.", "Spins are parallel out to 2.63 Å, and opposed in all of the Fe–Fe pairs at 2.73 Å and in none at 2.77 Å. The spins form (001) layers 1.3 to 2.7 Å apart, three up and three down.", "This is the lowest state found from 23 collinear starts. The list's distances and energies, per Fe or Ni atom, are from rougher runs with fewer k-points, on one structure close to the final one. With the two compared states relaxed and with the full k-points, this state lies 17.0 meV per Fe or Ni atom below parallel spins. The list leaves out further states, from +100 up."]}}